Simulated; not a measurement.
{"formula": "NbCoNi4", "space_group": "F-43m", "property": "optical response and colour of a metal", "method": {"name": "r²SCAN", "program": "dft", "known_error": "In our tests on 21 metals, its reflectance near 633 nm missed the measured one by 4 percentage points in the median, but by 19 to 28 in copper, TiN and AuAl₂, and in an earlier test by 38 in VN."}, "notes": ["The spectrum is that of independent particles, without local fields or spin–orbit coupling. The free electrons' damping isn't calculated, but taken as 0.1 eV. The transitions between bands are smeared by 0.1 eV, and their lifetimes, which would smooth peaks and dips, are left out.", "A reflectance is a flat surface's at normal incidence, and the colour is that of its mirror reflection in daylight. They and ε are means over polarisations. The film is free-standing and has that mean ε, and the sunlight is AM1.5G. The sphere is far smaller than the wavelength, and a value for a range is a mean over photon energy. The dip is the lowest clear local minimum from 390 to 750 nm, and its place is only rough.", "These are the figures of the magnetic order that is given, and can change much with that order. The plasma energy and colour can be far off if the moments are false.", "The lowest plasmon is taken as the first energy at which ε₁ rises through zero with an ε₂ under 2, or under 5 if that zero is sharp. The strongest peak of energy loss can lie far higher. Over 8 eV ε₁ often grazes zero, so the plasmon can be many eV wide, and another zero could have counted. Its energy hasn't been tested against measurement.", "The remaining notes are on the crystal's structure and ground state.", "r²SCAN puts the magnetic metals Cr, Fe and Co too low in energy beside many of their compounds, so one that has been made can seem unstable, most of all where that element is among its competing phases.", "r²SCAN can give a metal moments that are too large, or that the real one lacks, and can choose the wrong order."], "values": {"unscreened_plasma_energy_of_free_electrons_eV": 2.36, "lowest_plasmon_eV": 9.62, "interband_onset_eV": null, "reflectance_percent": {"450 nm": 56, "550 nm": 60, "633 nm": 64, "650 nm": 65}, "permittivity_at_633_nm": {"ε1": -7.8, "ε2": 27}, "dip_in_reflectance": {"wavelength_nm": 460, "reflectance_percent": 56}, "interband_ε2": {"0.5 eV": 129, "0.75 eV": 110, "1 eV": 67, "1.25 eV": 42, "1.5 eV": 43, "2 eV": 25, "3 eV": 21, "5 eV": 8.4}, "plasmonic_quality_−ε1/ε2_at_633_nm": 0.29, "colour_CIELAB": {"L*": 82, "a*": 2, "b*": 3, "C*": 4}, "sunlight_absorbed_by_an_opaque_piece_percent": 34, "daylight_through_a_10_nm_film_percent": 18, "absorption_of_a_small_sphere_in_water_um2_per_um3": {"400 to 700 nm": 12, "700 to 1350 nm": 3.3}, "mean_interband_ε2_from_800_to_2500_nm": 75}, "structure": {"cell": {"a": 6.559}, "sites": [["Nb", "4a", 0, 0, 0], ["Co", "4c", 0.25, 0.25, 0.25], ["Ni", "16e", 0.6242, 0.6242, 0.6242]], "relaxed_in": "r²SCAN", "starting_structure": "a calculated one from the Alexandria database"}, "ground_state": {"method": "r²SCAN", "program": "dft", "energy_above_hull_meV_per_atom": 46, "magnetic_order": "ferromagnetic"}, "notes_on_the_results": {"notes": ["The mean ε₁ first rises through zero at 0.13 eV, but with an ε₂ of 279 that is too damped to count as a plasmon. The lowest zero that is sharp, or has little loss, is the plasmon at 9.62 eV.", "The mean ε₂ of the transitions between bands is already over 1 at 0.3 eV, the lowest energy that is looked at, so no onset is given. A clear window, in which it stays under 1 just above the plasmon, is looked for only where the plasmon lies under 5 eV.", "The absorption of a small sphere of it in water has no strong, clear peak between 0.5 and 5 eV, but rises to 59 μm² per μm³ by 5 eV. The sphere's plasmon needs ε₁ near −3.5 and a small ε₂."]}, "run_times": {"this_property": ["r²SCAN single point with independent-particle optics (6 atoms, 11×11×11 k-mesh, 107 bands, k·p interpolation between the k-points, spin-polarised): 3.7 min on 4 vCPUs (Intel Xeon)."]}}